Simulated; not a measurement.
{"formula": "YbBi2O4Cl", "space_group": "P4/mmm", "property": "altermagnetism and spin splitting", "method": {"name": "r²SCAN", "program": "dft", "known_error": "Its classing of a given order agreed with a second analysis for all 137 antiferromagnets in our tests, so it is as sure as the calculated order and structure."}, "notes": ["In the calculated order, spins are opposed in half of the Yb–Yb pairs at 3.83 Å and in all at 5.42 Å. The real crystal's pattern can be another.", "The values leave out spin–orbit coupling.", "The remaining notes are on the crystal's structure and ground state.", "r²SCAN binds trivalent Yb too weakly, by about 0.6 eV for each Yb atom beyond its usual error, and divalent YbCl₂ by 0.4, in our tests against measurement. It also puts Yb's filled 4f levels too high, which narrows the gap of a compound of divalent Yb or closes it.", "Beside the open 4f shell of trivalent Ce, Eu or Yb, the gap in r²SCAN usually opens at the 4f levels, and was 4 to 8 times too narrow in our tests on five oxides.", "With spin–orbit coupling a gap in r²SCAN is usually too narrow, so it needn't be nearer the real one than the gap without.", "r²SCAN can choose the wrong magnetic order, or give one to a crystal that really has none."], "values": {"is_altermagnet": false, "largest_spin_moment_within_a_sphere_μB": 0.91}, "structure": {"cell": {"a": 3.835, "c": 8.955}, "sites": [["Yb", "1a", 0, 0, 0], ["Bi", "2h", 0.5, 0.5, 0.2762], ["O", "4i", 0, 0.5, 0.1511], ["Cl", "1b", 0, 0, 0.5]], "relaxed_in": "r²SCAN", "starting_structure": "a measured one from the Crystallography Open Database"}, "ground_state": {"method": "r²SCAN", "program": "dft", "energy_above_hull_meV_per_atom": 0, "magnetic_order": "antiferromagnetic"}, "notes_on_the_results": {"notes": ["It isn't an altermagnet, since a translation takes one spin's atoms to the other's, which makes the two spins' bands the same at every k-point. None of the orders that were searched is one."]}}